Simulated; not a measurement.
{"formula": "Cd5TeS4", "space_group": "R3m", "property": "effective masses", "method": {"name": "r²SCAN+rVV10 without spin–orbit coupling or phonons, as the bare bands' conductivity masses, averaged over each edge's carriers at 300 K", "program": "The DFT code and BoltzTraP2 26.3.1"}, "notes": ["A carrier's mass is the harmonic mean over directions.", "The distance to the next band is the least at one k-point, among the states within 0.1 eV of the edge.", "A density-of-states mass gives the effective density of states at 300 K, and can lie under the conductivity mass where a band isn't parabolic.", "Spin–orbit coupling on its heavy atoms can change the masses markedly.", "Spin–orbit coupling splits a degenerate valence top, and can make the holes' density-of-states mass lighter.", "Values are capped at 50 mₑ. A heavier mass is only rough, and the interpolation's noise can make it far too light.", "The remaining notes are on the crystal's structure and ground state.", "With spin–orbit coupling a gap in r²SCAN+rVV10 is usually too narrow, so it needn't be nearer the real one than the gap without."], "caution": "Some of these results are doubtful; see the notes after them.", "structure": {"cell": {"a": 4.226, "c": 51.896}, "sites": [["Cd", "3a", 0, 0, 0], ["Cd", "3a", 0, 0, 0.1909], ["Cd", "3a", 0, 0, 0.3966], ["Cd", "3a", 0, 0, 0.5883], ["Cd", "3a", 0, 0, 0.7938], ["Te", "3a", 0, 0, 0.6425], ["S", "3a", 0, 0, 0.0485], ["S", "3a", 0, 0, 0.2399], ["S", "3a", 0, 0, 0.4456], ["S", "3a", 0, 0, 0.8427]], "relaxed_in": "r²SCAN+rVV10", "starting_structure": "a calculated one from the Alexandria database"}, "values": {"electron_mass_mₑ": 0.13, "electron_masses_by_direction_mₑ": {"in the ab plane": 0.12, "along c": 0.15}, "electron_density_of_states_mass_mₑ": 0.12, "effective_density_of_conduction_states_at_300_K_per_cm3": 1e+18, "conduction_bottom_at": "Γ", "distance_to_the_next_conduction_band_eV": 1.0, "hole_mass_mₑ": 0.73, "hole_masses_by_direction_mₑ": {"in the ab plane": 0.49, "along c": "over 50"}, "hole_density_of_states_mass_mₑ": 1.8, "effective_density_of_valence_states_at_300_K_per_cm3": 5.8e+19, "valence_top_at": "Γ", "distance_to_the_next_valence_band_eV": 0.0}, "ground_state": {"method": "r²SCAN+rVV10", "program": "dft", "energy_above_hull_meV_per_atom": 33, "magnetic_order": "none"}, "notes_on_the_results": {"notes": ["Holes, whose edge lies at Γ: 0.49 mₑ in the ab plane and 260 along c, with a harmonic mean of 0.73. Their density-of-states mass, with all bands and valleys, is 1.76 mₑ. Two bands meet at the edge.", "The gap of these bands, 0.15 eV, is well under HSE06's with spin–orbit coupling, 0.30, so a light band's mass is probably too light.", "The remaining notes are on the crystal's structure and ground state.", "Another structure of this formula, one from the Materials Project in space group I-4m2, lies 10 meV per atom below the crystal.", "In r²SCAN+rVV10, a gap as narrow as this crystal's is often half the real one, or less."], "on_the_method": {"known_error": "Spin–orbit coupling takes much of this crystal's gap, so these masses can be far off, which our tests don't cover."}}, "run_times": {"this_property": ["r²SCAN+rVV10 single point with band energies, 2 runs (10 atoms, 121 k-points): 14 s (bands at 1 k-point) and 19 s (bands at 28 k-points) on 4 vCPUs (AMD EPYC).", "r²SCAN+rVV10 single point with band energies, 5 runs (10 atoms, 121 k-points): from 9 s (bands at 81 k-points) to 31 s (bands at 320 k-points) on 16 vCPUs (AMD EPYC), summing to 81 s.", "BoltzTraP2, band interpolation and Boltzmann transport (10 atoms, 3 bands, 246 irreducible k-points): 8 s on 4 vCPUs (AMD EPYC).", "Together these used 24 vCPU-minutes."]}}